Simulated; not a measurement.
{"material": "amorphous Tb₀.₇La₀.₃O₁.₅ on GaN", "family": "amorphous insulators on GaN and silicon carbide", "design": {"channel": "GaN", "host": "Tb", "guest": "La", "share": 0.3, "nitrogen": 0}, "what": "one periodic stack of amorphous Tb₀.₇La₀.₃O₁.₅ and GaN(0001), with two interfaces", "formula": "Ga120La12Tb28H18N120O69", "method": "Quenched from the melt with the learned potential PET-MAD, and partly relaxed in r²SCAN (our DFT code) with the channel's inner planes held. The barriers use this stack's line-up, HSE06 edges for the channel, and dielectric-dependent PBE0 edges for the vibrating glass. The channel is two mirrored halves, whose backs are capped with hydrogen and face each other across a gap.", "check_against_measurements": {"summary": "Barriers for holes were compared with 18 photoemission values from three groups, mostly of simple oxides on GaN. A change of insulator within one group's values was 0.63 eV off, against 1.03 eV for predicting no change, but among the metal oxides alone it was hardly better than predicting no change. Barriers for electrons failed the same check (1.6 eV off, no better than no change), and oxynitrides, the interface's own dipole and the other properties are unchecked.", "properties": {"barrier for holes": {"bar": "missed, with an error in a change of 0.63 eV, where 0.5 was allowed and predicting no change gives 1.03", "least_change_taken_as_resolved": "0.65 eV"}}, "failed": {"barrier for electrons": "an error in a change of 1.63 eV, against a bar of 0.50 and 1.60 for predicting no change"}}, "known_limit": "Against 12 measured cases on GaN and SiC, ten of this method's conduction edges were within about 0.8 eV, as often high as low. MgO's was about 3 eV too low, and that of an oxide of Al and Ti 1.5 eV too high. So a change in the barrier for electrons between insulators was no better than predicting none. Where our DFT code holds a lanthanide's 4f shell in the core, it uses pslibrary's PAW files with an added f projector. That projector was set by agreement with VASP, so a repeat in VASP isn't wholly independent.", "caveats": ["The learned potential treated Tb as Y. DFT has Tb with its 4f shell in the core, so the edges leave out any 4f levels.", "By our own rule, a cell is partly crystallised if its cations' strongest Bragg peak is over half a perfect crystal's. Glassy ones have 0.15 to 0.4 of it, and some lie between.", "The hybrid's gaps of these glasses can miss those of real films by about 2 eV either way. Silica's is 9.9 eV against a measured 8.9 (Afanas'ev and Stesmans, 2000), and MgO's barriers on GaN are 2.3 eV for holes and 0.1 for electrons, against a measured 1.2 and 2.8 (Supardan and colleagues, 2019)."], "quench_ps": 13.8, "partly_crystallised": false, "strongest_bragg_peak_of_the_cations": 0.301, "barriers_ev": {"electrons": 2.275, "holes": -0.083}, "r2scan_gap_at_one_k_point_ev": 1.881, "largest_force_left_ev_angstrom": 0.496, "structure_from_learned_potential": {"lattice_angstrom": [[9.567, 5.524, 0.0], [-9.567, 5.524, 0.0], [0.0, 0.0, 46.248]], "sites_fractional": [["Ga", 0.0023, 0.5027, 0.598], ["Ga", 0.1632, 0.8295, 0.6085], ["Ga", 0.0084, 0.9962, 0.6055], ["Ga", 0.1684, 0.3314, 0.6065], ["Ga", 0.3366, 0.6633, 0.6102], ["Ga", 0.3382, 0.1698, 0.5971], ["Ga", 0.5032, 0.5064, 0.6093], ["Ga", 0.6718, 0.8491, 0.6082], ["Ga", 0.4931, 0.0041, 0.608], ["Ga", 0.6779, 0.3302, 0.6083], ["Ga", 0.8277, 0.667, 0.6073], ["Ga", 0.8387, 0.171, 0.6062], ["N", 0.1726, 0.6684, 0.5933], ["N", 0.3266, 0.9962, 0.5918], ["N", 0.1695, 0.1667, 0.5909], ["N", 0.3353, 0.4983, 0.5934], ["N", 0.4971, 0.8365, 0.5947], ["N", 0.5099, 0.338, 0.5945], ["N", 0.6646, 0.6746, 0.5937], ["N", 0.8441, 0.006, 0.5928], ["N", 0.6671, 0.163, 0.5926], ["N", 0.8336, 0.502, 0.5922], ["N", 0.9982, 0.8258, 0.5922], ["N", 0.0048, 0.3365, 0.5915], ["Ga", 0.1704, 0.6693, 0.5502], ["Ga", 0.3327, 0.997, 0.5494], ["Ga", 0.1647, 0.1664, 0.5489], ["Ga", 0.3341, 0.5005, 0.5513], ["Ga", 0.4998, 0.8334, 0.5518], ["Ga", 0.5041, 0.3374, 0.5502], ["Ga", 0.6662, 0.6685, 0.5513], ["Ga", 0.8341, 1.0, 0.5506], ["Ga", 0.6664, 0.1657, 0.5507], ["Ga", 0.8316, 0.5007, 0.5496], ["Ga", 0.9998, 0.8319, 0.5505], ["Ga", 0.0004, 0.3318, 0.5492], ["N", 0.0, 0.5, 0.5367], ["N", 0.1667, 0.8333, 0.5367], ["N", 0.0, 0.0, 0.5367], ["N", 0.1667, 0.3333, 0.5367], ["N", 0.3333, 0.6667, 0.5367], ["N", 0.3333, 0.1667, 0.5367], ["N", 0.5, 0.5, 0.5367], ["N", 0.6667, 0.8333, 0.5367], ["N", 0.5, 0.0, 0.5367], ["N", 0.6667, 0.3333, 0.5367], ["N", 0.8333, 0.6667, 0.5367], ["N", 0.8333, 0.1667, 0.5367], ["Ga", 0.0, 0.5, 0.4944], ["Ga", 0.1667, 0.8333, 0.4944], ["Ga", 0.0, 0.0, 0.4944], ["Ga", 0.1667, 0.3333, 0.4944], ["Ga", 0.3333, 0.6667, 0.4944], ["Ga", 0.3333, 0.1667, 0.4944], ["Ga", 0.5, 0.5, 0.4944], ["Ga", 0.6667, 0.8333, 0.4944], ["Ga", 0.5, 0.0, 0.4944], ["Ga", 0.6667, 0.3333, 0.4944], ["Ga", 0.8333, 0.6667, 0.4944], ["Ga", 0.8333, 0.1667, 0.4944], ["N", 0.1667, 0.6667, 0.4805], ["N", 0.3333, 1.0, 0.4805], ["N", 0.1667, 0.1667, 0.4805], ["N", 0.3333, 0.5, 0.4805], ["N", 0.5, 0.8333, 0.4805], ["N", 0.5, 0.3333, 0.4805], ["N", 0.6667, 0.6667, 0.4805], ["N", 0.8333, 1.0, 0.4805], ["N", 0.6667, 0.1667, 0.4805], ["N", 0.8333, 0.5, 0.4805], ["N", 0.0, 0.8333, 0.4805], ["N", 1.0, 0.3333, 0.4805], ["Ga", 0.1667, 0.6667, 0.4382], ["Ga", 0.3333, 1.0, 0.4382], ["Ga", 0.1667, 0.1667, 0.4382], ["Ga", 0.3333, 0.5, 0.4382], ["Ga", 0.5, 0.8333, 0.4382], ["Ga", 0.5, 0.3333, 0.4382], ["Ga", 0.6667, 0.6667, 0.4382], ["Ga", 0.8333, 1.0, 0.4382], ["Ga", 0.6667, 0.1667, 0.4382], ["Ga", 0.8333, 0.5, 0.4382], ["Ga", 0.0, 0.8333, 0.4382], ["Ga", 1.0, 0.3333, 0.4382], ["N", 0.0, 0.5, 0.4244], ["N", 0.1667, 0.8333, 0.4244], ["N", 0.0, 0.0, 0.4244], ["N", 0.1667, 0.3333, 0.4244], ["N", 0.3333, 0.6667, 0.4244], ["N", 0.3333, 0.1667, 0.4244], ["N", 0.5, 0.5, 0.4244], ["N", 0.6667, 0.8333, 0.4244], ["N", 0.5, 0.0, 0.4244], ["N", 0.6667, 0.3333, 0.4244], ["N", 0.8333, 0.6667, 0.4244], ["N", 0.8333, 0.1667, 0.4244], ["Ga", 0.0, 0.5, 0.382], ["Ga", 0.1667, 0.8333, 0.382], ["Ga", 0.0, 0.0, 0.382], ["Ga", 0.1667, 0.3333, 0.382], ["Ga", 0.3333, 0.6667, 0.382], ["Ga", 0.3333, 0.1667, 0.382], ["Ga", 0.5, 0.5, 0.382], ["Ga", 0.6667, 0.8333, 0.382], ["Ga", 0.5, 0.0, 0.382], ["Ga", 0.6667, 0.3333, 0.382], ["Ga", 0.8333, 0.6667, 0.382], ["Ga", 0.8333, 0.1667, 0.382], ["N", 0.1667, 0.6667, 0.3682], ["N", 0.3333, 1.0, 0.3682], ["N", 0.1667, 0.1667, 0.3682], ["N", 0.3333, 0.5, 0.3682], ["N", 0.5, 0.8333, 0.3682], ["N", 0.5, 0.3333, 0.3682], ["N", 0.6667, 0.6667, 0.3682], ["N", 0.8333, 1.0, 0.3682], ["N", 0.6667, 0.1667, 0.3682], ["N", 0.8333, 0.5, 0.3682], ["N", 0.0, 0.8333, 0.3682], ["N", 1.0, 0.3333, 0.3682], ["H", 0.3333, 1.0, 0.3461], ["H", 0.1667, 0.1667, 0.3461], ["H", 0.3333, 0.5, 0.3461], ["H", 0.5, 0.8333, 0.3461], ["H", 0.6667, 0.6667, 0.3461], ["H", 0.6667, 0.1667, 0.3461], ["H", 0.8333, 0.5, 0.3461], ["H", 0.0, 0.8333, 0.3461], ["H", 1.0, 0.3333, 0.3461], ["Ga", 0.0104, 0.4976, 0.9944], ["Ga", 0.1583, 0.8268, 0.9991], ["Ga", 0.9998, 0.9945, 0.0107], ["Ga", 0.1665, 0.3289, 0.9971], ["Ga", 0.3351, 0.6723, 0.0003], ["Ga", 0.3325, 0.1572, 0.9967], ["Ga", 0.4927, 0.4971, 0.9992], ["Ga", 0.6638, 0.829, 0.0117], ["Ga", 0.5087, 0.0023, 0.9992], ["Ga", 0.6769, 0.3297, 0.9968], ["Ga", 0.8251, 0.6593, 0.0031], ["Ga", 0.8395, 0.1593, 0.9975], ["N", 0.1649, 0.6648, 0.0133], ["N", 0.3334, 0.9936, 0.0125], ["N", 0.1685, 0.1632, 0.0133], ["N", 0.328, 0.498, 0.0135], ["N", 0.5007, 0.8353, 0.0158], ["N", 0.502, 0.3299, 0.0107], ["N", 0.6574, 0.6589, 0.0166], ["N", 0.8331, 0.9953, 0.0165], ["N", 0.6758, 0.1659, 0.0134], ["N", 0.8405, 0.4972, 0.0122], ["N", 0.9945, 0.8257, 0.016], ["N", 0.0014, 0.3292, 0.0118], ["Ga", 0.1651, 0.6653, 0.0554], ["Ga", 0.3333, 0.9993, 0.0551], ["Ga", 0.171, 0.1706, 0.0567], ["Ga", 0.3325, 0.4999, 0.0556], ["Ga", 0.4964, 0.8337, 0.0579], ["Ga", 0.5012, 0.3326, 0.0544], ["Ga", 0.6651, 0.6628, 0.0585], ["Ga", 0.8336, 0.0026, 0.0591], ["Ga", 0.6681, 0.1672, 0.0554], ["Ga", 0.835, 0.4972, 0.055], ["Ga", 0.0002, 0.83, 0.0581], ["Ga", 0.0006, 0.3341, 0.0545], ["N", 0.0, 0.5, 0.07], ["N", 0.1667, 0.8333, 0.07], ["N", 0.0, 0.0, 0.07], ["N", 0.1667, 0.3333, 0.07], ["N", 0.3333, 0.6667, 0.07], ["N", 0.3333, 0.1667, 0.07], ["N", 0.5, 0.5, 0.07], ["N", 0.6667, 0.8333, 0.07], ["N", 0.5, 0.0, 0.07], ["N", 0.6667, 0.3333, 0.07], ["N", 0.8333, 0.6667, 0.07], ["N", 0.8333, 0.1667, 0.07], ["Ga", 0.0, 0.5, 0.1123], ["Ga", 0.1667, 0.8333, 0.1123], ["Ga", 0.0, 0.0, 0.1123], ["Ga", 0.1667, 0.3333, 0.1123], ["Ga", 0.3333, 0.6667, 0.1123], ["Ga", 0.3333, 0.1667, 0.1123], ["Ga", 0.5, 0.5, 0.1123], ["Ga", 0.6667, 0.8333, 0.1123], ["Ga", 0.5, 0.0, 0.1123], ["Ga", 0.6667, 0.3333, 0.1123], ["Ga", 0.8333, 0.6667, 0.1123], ["Ga", 0.8333, 0.1667, 0.1123], ["N", 0.1667, 0.6667, 0.1262], ["N", 0.3333, 1.0, 0.1262], ["N", 0.1667, 0.1667, 0.1262], ["N", 0.3333, 0.5, 0.1262], ["N", 0.5, 0.8333, 0.1262], ["N", 0.5, 0.3333, 0.1262], ["N", 0.6667, 0.6667, 0.1262], ["N", 0.8333, 1.0, 0.1262], ["N", 0.6667, 0.1667, 0.1262], ["N", 0.8333, 0.5, 0.1262], ["N", 0.0, 0.8333, 0.1262], ["N", 1.0, 0.3333, 0.1262], ["Ga", 0.1667, 0.6667, 0.1685], ["Ga", 0.3333, 1.0, 0.1685], ["Ga", 0.1667, 0.1667, 0.1685], ["Ga", 0.3333, 0.5, 0.1685], ["Ga", 0.5, 0.8333, 0.1685], ["Ga", 0.5, 0.3333, 0.1685], ["Ga", 0.6667, 0.6667, 0.1685], ["Ga", 0.8333, 1.0, 0.1685], ["Ga", 0.6667, 0.1667, 0.1685], ["Ga", 0.8333, 0.5, 0.1685], ["Ga", 0.0, 0.8333, 0.1685], ["Ga", 1.0, 0.3333, 0.1685], ["N", 0.0, 0.5, 0.1823], ["N", 0.1667, 0.8333, 0.1823], ["N", 0.0, 0.0, 0.1823], ["N", 0.1667, 0.3333, 0.1823], ["N", 0.3333, 0.6667, 0.1823], ["N", 0.3333, 0.1667, 0.1823], ["N", 0.5, 0.5, 0.1823], ["N", 0.6667, 0.8333, 0.1823], ["N", 0.5, 0.0, 0.1823], ["N", 0.6667, 0.3333, 0.1823], ["N", 0.8333, 0.6667, 0.1823], ["N", 0.8333, 0.1667, 0.1823], ["Ga", 0.0, 0.5, 0.2246], ["Ga", 0.1667, 0.8333, 0.2246], ["Ga", 0.0, 0.0, 0.2246], ["Ga", 0.1667, 0.3333, 0.2246], ["Ga", 0.3333, 0.6667, 0.2246], ["Ga", 0.3333, 0.1667, 0.2246], ["Ga", 0.5, 0.5, 0.2246], ["Ga", 0.6667, 0.8333, 0.2246], ["Ga", 0.5, 0.0, 0.2246], ["Ga", 0.6667, 0.3333, 0.2246], ["Ga", 0.8333, 0.6667, 0.2246], ["Ga", 0.8333, 0.1667, 0.2246], ["N", 0.1667, 0.6667, 0.2385], ["N", 0.3333, 1.0, 0.2385], ["N", 0.1667, 0.1667, 0.2385], ["N", 0.3333, 0.5, 0.2385], ["N", 0.5, 0.8333, 0.2385], ["N", 0.5, 0.3333, 0.2385], ["N", 0.6667, 0.6667, 0.2385], ["N", 0.8333, 1.0, 0.2385], ["N", 0.6667, 0.1667, 0.2385], ["N", 0.8333, 0.5, 0.2385], ["N", 0.0, 0.8333, 0.2385], ["N", 1.0, 0.3333, 0.2385], ["H", 0.3333, 1.0, 0.2605], ["H", 0.1667, 0.1667, 0.2605], ["H", 0.3333, 0.5, 0.2605], ["H", 0.5, 0.8333, 0.2605], ["H", 0.6667, 0.6667, 0.2605], ["H", 0.6667, 0.1667, 0.2605], ["H", 0.8333, 0.5, 0.2605], ["H", 0.0, 0.8333, 0.2605], ["H", 1.0, 0.3333, 0.2605], ["Tb", 0.8058, 0.2196, 0.7465], ["O", 0.9426, 0.444, 0.7578], ["O", 0.4199, 0.9391, 0.7742], ["Tb", 0.6464, 0.0677, 0.67], ["O", 0.416, 0.1963, 0.7655], ["O", 0.0453, 0.9852, 0.6442], ["O", 0.1256, 0.4627, 0.6987], ["O", 0.4749, 0.5133, 0.9597], ["O", 0.5247, 0.7572, 0.7876], ["O", 0.3213, 0.396, 0.7591], ["Tb", 0.4495, 0.5098, 0.8713], ["Tb", 0.9666, 0.0383, 0.7364], ["O", 0.8427, 0.1665, 0.7], ["O", 0.4387, 0.2991, 0.6925], ["Tb", 0.1393, 0.8163, 0.8662], ["O", 0.1924, 0.5579, 0.7927], ["La", 0.6192, 0.6032, 0.8024], ["La", 0.2482, 0.7207, 0.6862], ["O", 0.1626, 0.8193, 0.6477], ["O", 0.7311, 0.9842, 0.7491], ["O", 0.8718, 0.8954, 0.6962], ["O", 0.7286, 0.3408, 0.6465], ["La", 0.8041, 0.2104, 0.848], ["O", 0.1488, 0.7682, 0.8201], ["Tb", 0.9724, 0.7854, 0.6743], ["Tb", 0.3496, 0.7742, 0.8094], ["O", 0.2621, 0.7189, 0.737], ["O", 0.6842, 0.5177, 0.9082], ["O", 0.9733, 0.6043, 0.6923], ["Tb", 0.761, 0.5195, 0.8627], ["O", 0.0107, 0.2356, 0.754], ["O", 0.5288, 0.065, 0.9018], ["Tb", 0.2031, 0.4432, 0.8298], ["O", 0.3957, 0.4247, 0.8253], ["O", 0.6943, 0.932, 0.9085], ["Tb", 0.9903, 0.5565, 0.7998], ["O", 0.7227, 0.1677, 0.7949], ["O", 0.0458, 0.5121, 0.9546], ["Tb", 0.2504, 0.2196, 0.7903], ["O", 0.6451, 0.2953, 0.845], ["La", 0.9128, 0.6252, 0.9349], ["O", 0.6683, 0.6586, 0.8571], ["Tb", 0.0545, 0.483, 0.8882], ["O", 0.1134, 0.8266, 0.9608], ["Tb", 0.8494, 0.5602, 0.7356], ["Tb", 0.8381, 0.8929, 0.8757], ["La", 0.4981, 0.8448, 0.8777], ["O", 0.3196, 0.1277, 0.8275], ["O", 0.4677, 0.6406, 0.9085], ["Tb", 0.7197, 0.1376, 0.93], ["O", 0.9633, 0.6252, 0.884], ["O", 0.6692, 0.4912, 0.7663], ["La", 0.5113, 0.3439, 0.9347], ["O", 0.3139, 0.1335, 0.9572], ["O", 0.7749, 0.6542, 0.966], ["Tb", 0.6469, 0.4422, 0.6731], ["O", 0.3779, 0.659, 0.8457], ["O", 0.6941, 0.5868, 0.7077], ["O", 0.3312, 0.6363, 0.6491], ["O", 0.1916, 0.9101, 0.7044], ["O", 0.2081, 0.4161, 0.8804], ["Tb", 0.9124, 0.3807, 0.6807], ["La", 0.627, 0.7363, 0.6825], ["Tb", 0.5046, 0.1341, 0.8003], ["O", 0.7326, 0.9731, 0.8458], ["Tb", 0.4907, 0.3843, 0.7384], ["O", 0.1076, 0.0124, 0.7686], ["O", 0.0976, 0.2153, 0.8242], ["O", 0.5163, 0.8929, 0.6972], ["O", 0.8602, 0.1059, 0.9609], ["O", 0.0092, 0.1014, 0.8934], ["La", 0.296, 0.4181, 0.6806], ["O", 0.4697, 0.0509, 0.6454], ["La", 0.3253, 0.9163, 0.9349], ["O", 0.8874, 0.8348, 0.9195], ["La", 0.0593, 0.071, 0.937], ["O", 0.693, 0.3227, 0.9571], ["O", 0.1771, 0.3139, 0.9577], ["Tb", 0.22, 0.8941, 0.7506], ["O", 0.5369, 0.0105, 0.9605], ["Tb", 0.1741, 0.1558, 0.8621], ["O", 0.1504, 0.2848, 0.6443], ["O", 0.0195, 0.9197, 0.8502], ["La", 0.6589, 0.7477, 0.9389], ["Tb", 0.4922, 0.8115, 0.7419], ["O", 0.6913, 0.9121, 0.6463], ["O", 0.9994, 0.4415, 0.8419], ["Tb", 0.7133, 0.9543, 0.7965], ["Tb", 0.9605, 0.0982, 0.6684], ["O", 0.4542, 0.9684, 0.8393], ["O", 0.8521, 0.2995, 0.8956], ["O", 0.1313, 0.157, 0.6989], ["O", 0.8454, 0.615, 0.82], ["Tb", 0.1652, 0.4671, 0.748], ["O", 0.2413, 0.0051, 0.8922], ["O", 0.8072, 0.8307, 0.7909], ["O", 0.8001, 0.6532, 0.6465], ["O", 0.3995, 0.2992, 0.8874], ["Tb", 0.2848, 0.5256, 0.9378], ["Tb", 0.4491, 0.1427, 0.8678], ["O", 0.2432, 0.7287, 0.8983], ["O", 0.3616, 0.7112, 0.9618], ["O", 0.5065, 0.5039, 0.649], ["O", 0.4423, 0.6163, 0.7143], ["Tb", 0.995, 0.8473, 0.8041], ["La", 0.2777, 0.0837, 0.6725], ["O", 0.7397, 0.3448, 0.7109], ["O", 0.8597, 0.2013, 0.645], ["O", 0.0144, 0.7251, 0.7655]]}, "structure_after_r2scan": {"lattice_angstrom": [[9.567, 5.524, 0.0], [-9.567, 5.524, 0.0], [0.0, 0.0, 46.248]], "sites_fractional": [["Ga", 0.9992, 0.5028, 0.5987], ["Ga", 0.1592, 0.8298, 0.6082], ["Ga", 0.0051, 0.9978, 0.6066], ["Ga", 0.1651, 0.3319, 0.6058], ["Ga", 0.3339, 0.6642, 0.6097], ["Ga", 0.3364, 0.1688, 0.5983], ["Ga", 0.5005, 0.5074, 0.6089], ["Ga", 0.6681, 0.8478, 0.6079], ["Ga", 0.4905, 0.0051, 0.6079], ["Ga", 0.6752, 0.3315, 0.608], ["Ga", 0.8254, 0.6684, 0.6072], ["Ga", 0.8353, 0.1705, 0.6066], ["N", 0.1696, 0.6685, 0.5931], ["N", 0.3241, 0.9957, 0.5915], ["N", 0.1681, 0.1666, 0.5912], ["N", 0.3327, 0.4989, 0.593], ["N", 0.4947, 0.8374, 0.5943], ["N", 0.5069, 0.3383, 0.5944], ["N", 0.662, 0.675, 0.5932], ["N", 0.8411, 0.006, 0.5929], ["N", 0.6647, 0.1639, 0.5925], ["N", 0.8318, 0.5036, 0.592], ["N", 0.9954, 0.8285, 0.5922], ["N", 0.0007, 0.3364, 0.5914], ["Ga", 0.1698, 0.669, 0.5505], ["Ga", 0.3324, 0.9973, 0.5497], ["Ga", 0.1648, 0.1661, 0.5494], ["Ga", 0.3339, 0.5006, 0.5513], ["Ga", 0.4994, 0.8337, 0.5519], ["Ga", 0.5035, 0.337, 0.5507], ["Ga", 0.6659, 0.6686, 0.5514], ["Ga", 0.834, 0.0001, 0.5511], ["Ga", 0.6662, 0.1659, 0.5509], ["Ga", 0.8316, 0.5011, 0.5499], ["Ga", 0.9993, 0.8324, 0.5508], ["Ga", 0.9999, 0.332, 0.5495], ["N", 0.0, 0.5, 0.5367], ["N", 0.1667, 0.8333, 0.5367], ["N", 0.0, 0.0, 0.5367], ["N", 0.1667, 0.3333, 0.5367], ["N", 0.3333, 0.6667, 0.5367], ["N", 0.3333, 0.1667, 0.5367], ["N", 0.5, 0.5, 0.5367], ["N", 0.6667, 0.8333, 0.5367], ["N", 0.5, 0.0, 0.5367], ["N", 0.6667, 0.3333, 0.5367], ["N", 0.8333, 0.6667, 0.5367], ["N", 0.8333, 0.1667, 0.5367], ["Ga", 0.0, 0.5, 0.4944], ["Ga", 0.1667, 0.8333, 0.4944], ["Ga", 0.0, 0.0, 0.4944], ["Ga", 0.1667, 0.3333, 0.4944], ["Ga", 0.3333, 0.6667, 0.4944], ["Ga", 0.3333, 0.1667, 0.4944], ["Ga", 0.5, 0.5, 0.4944], ["Ga", 0.6667, 0.8333, 0.4944], ["Ga", 0.5, 0.0, 0.4944], ["Ga", 0.6667, 0.3333, 0.4944], ["Ga", 0.8333, 0.6667, 0.4944], ["Ga", 0.8333, 0.1667, 0.4944], ["N", 0.1667, 0.6667, 0.4805], ["N", 0.3333, 1.0, 0.4805], ["N", 0.1667, 0.1667, 0.4805], ["N", 0.3333, 0.5, 0.4805], ["N", 0.5, 0.8333, 0.4805], ["N", 0.5, 0.3333, 0.4805], ["N", 0.6667, 0.6667, 0.4805], ["N", 0.8333, 1.0, 0.4805], ["N", 0.6667, 0.1667, 0.4805], ["N", 0.8333, 0.5, 0.4805], ["N", 0.0, 0.8333, 0.4805], ["N", 1.0, 0.3333, 0.4805], ["Ga", 0.1667, 0.6667, 0.4382], ["Ga", 0.3333, 1.0, 0.4382], ["Ga", 0.1667, 0.1667, 0.4382], ["Ga", 0.3333, 0.5, 0.4382], ["Ga", 0.5, 0.8333, 0.4382], ["Ga", 0.5, 0.3333, 0.4382], ["Ga", 0.6667, 0.6667, 0.4382], ["Ga", 0.8333, 1.0, 0.4382], ["Ga", 0.6667, 0.1667, 0.4382], ["Ga", 0.8333, 0.5, 0.4382], ["Ga", 0.0, 0.8333, 0.4382], ["Ga", 1.0, 0.3333, 0.4382], ["N", 0.0, 0.5, 0.4244], ["N", 0.1667, 0.8333, 0.4244], ["N", 0.0, 0.0, 0.4244], ["N", 0.1667, 0.3333, 0.4244], ["N", 0.3333, 0.6667, 0.4244], ["N", 0.3333, 0.1667, 0.4244], ["N", 0.5, 0.5, 0.4244], ["N", 0.6667, 0.8333, 0.4244], ["N", 0.5, 0.0, 0.4244], ["N", 0.6667, 0.3333, 0.4244], ["N", 0.8333, 0.6667, 0.4244], ["N", 0.8333, 0.1667, 0.4244], ["Ga", 0.0, 0.5, 0.382], ["Ga", 0.1667, 0.8333, 0.382], ["Ga", 0.0, 0.0, 0.382], ["Ga", 0.1667, 0.3333, 0.382], ["Ga", 0.3333, 0.6667, 0.382], ["Ga", 0.3333, 0.1667, 0.382], ["Ga", 0.5, 0.5, 0.382], ["Ga", 0.6667, 0.8333, 0.382], ["Ga", 0.5, 0.0, 0.382], ["Ga", 0.6667, 0.3333, 0.382], ["Ga", 0.8333, 0.6667, 0.382], ["Ga", 0.8333, 0.1667, 0.382], ["N", 0.1667, 0.6667, 0.3682], ["N", 0.3333, 1.0, 0.3682], ["N", 0.1667, 0.1667, 0.3682], ["N", 0.3333, 0.5, 0.3682], ["N", 0.5, 0.8333, 0.3682], ["N", 0.5, 0.3333, 0.3682], ["N", 0.6667, 0.6667, 0.3682], ["N", 0.8333, 1.0, 0.3682], ["N", 0.6667, 0.1667, 0.3682], ["N", 0.8333, 0.5, 0.3682], ["N", 0.0, 0.8333, 0.3682], ["N", 1.0, 0.3333, 0.3682], ["H", 0.3333, 1.0, 0.3461], ["H", 0.1667, 0.1667, 0.3461], ["H", 0.3333, 0.5, 0.3461], ["H", 0.5, 0.8333, 0.3461], ["H", 0.6667, 0.6667, 0.3461], ["H", 0.6667, 0.1667, 0.3461], ["H", 0.8333, 0.5, 0.3461], ["H", 0.0, 0.8333, 0.3461], ["H", 1.0, 0.3333, 0.3461], ["Ga", 0.0064, 0.4981, 0.9986], ["Ga", 0.1604, 0.8264, 0.9996], ["Ga", 1.0, 0.996, 0.0099], ["Ga", 0.1672, 0.332, 0.9967], ["Ga", 0.335, 0.6734, 0.0017], ["Ga", 0.3298, 0.1564, 0.9978], ["Ga", 0.495, 0.4969, 0.9991], ["Ga", 0.6657, 0.8301, 0.0094], ["Ga", 0.5097, 0.0053, 0.998], ["Ga", 0.6764, 0.3334, 0.9963], ["Ga", 0.8301, 0.6671, 0.0011], ["Ga", 0.8417, 0.1631, 0.9979], ["N", 0.1656, 0.6659, 0.0151], ["N", 0.3346, 0.9941, 0.0128], ["N", 0.168, 0.1658, 0.0137], ["N", 0.3309, 0.5002, 0.0134], ["N", 0.5041, 0.8389, 0.0153], ["N", 0.5007, 0.3282, 0.0113], ["N", 0.6608, 0.6607, 0.0157], ["N", 0.8331, 0.9965, 0.0164], ["N", 0.6769, 0.1693, 0.0129], ["N", 0.8375, 0.5016, 0.0126], ["N", 0.9983, 0.8296, 0.0161], ["N", 0.0027, 0.3299, 0.0133], ["Ga", 0.1656, 0.6661, 0.0562], ["Ga", 0.3337, 0.9991, 0.055], ["Ga", 0.1704, 0.1705, 0.0565], ["Ga", 0.3327, 0.4998, 0.0553], ["Ga", 0.4979, 0.8345, 0.0572], ["Ga", 0.5009, 0.3322, 0.0543], ["Ga", 0.6655, 0.6634, 0.0575], ["Ga", 0.8331, 0.002, 0.0585], ["Ga", 0.6681, 0.1676, 0.0548], ["Ga", 0.8339, 0.4987, 0.055], ["Ga", 0.0003, 0.8306, 0.0577], ["Ga", 0.0008, 0.3335, 0.0551], ["N", 0.0, 0.5, 0.07], ["N", 0.1667, 0.8333, 0.07], ["N", 0.0, 0.0, 0.07], ["N", 0.1667, 0.3333, 0.07], ["N", 0.3333, 0.6667, 0.07], ["N", 0.3333, 0.1667, 0.07], ["N", 0.5, 0.5, 0.07], ["N", 0.6667, 0.8333, 0.07], ["N", 0.5, 0.0, 0.07], ["N", 0.6667, 0.3333, 0.07], ["N", 0.8333, 0.6667, 0.07], ["N", 0.8333, 0.1667, 0.07], ["Ga", 0.0, 0.5, 0.1123], ["Ga", 0.1667, 0.8333, 0.1123], ["Ga", 0.0, 0.0, 0.1123], ["Ga", 0.1667, 0.3333, 0.1123], ["Ga", 0.3333, 0.6667, 0.1123], ["Ga", 0.3333, 0.1667, 0.1123], ["Ga", 0.5, 0.5, 0.1123], ["Ga", 0.6667, 0.8333, 0.1123], ["Ga", 0.5, 0.0, 0.1123], ["Ga", 0.6667, 0.3333, 0.1123], ["Ga", 0.8333, 0.6667, 0.1123], ["Ga", 0.8333, 0.1667, 0.1123], ["N", 0.1667, 0.6667, 0.1262], ["N", 0.3333, 1.0, 0.1262], ["N", 0.1667, 0.1667, 0.1262], ["N", 0.3333, 0.5, 0.1262], ["N", 0.5, 0.8333, 0.1262], ["N", 0.5, 0.3333, 0.1262], ["N", 0.6667, 0.6667, 0.1262], ["N", 0.8333, 1.0, 0.1262], ["N", 0.6667, 0.1667, 0.1262], ["N", 0.8333, 0.5, 0.1262], ["N", 0.0, 0.8333, 0.1262], ["N", 1.0, 0.3333, 0.1262], ["Ga", 0.1667, 0.6667, 0.1685], ["Ga", 0.3333, 1.0, 0.1685], ["Ga", 0.1667, 0.1667, 0.1685], ["Ga", 0.3333, 0.5, 0.1685], ["Ga", 0.5, 0.8333, 0.1685], ["Ga", 0.5, 0.3333, 0.1685], ["Ga", 0.6667, 0.6667, 0.1685], ["Ga", 0.8333, 1.0, 0.1685], ["Ga", 0.6667, 0.1667, 0.1685], ["Ga", 0.8333, 0.5, 0.1685], ["Ga", 0.0, 0.8333, 0.1685], ["Ga", 1.0, 0.3333, 0.1685], ["N", 0.0, 0.5, 0.1823], ["N", 0.1667, 0.8333, 0.1823], ["N", 0.0, 0.0, 0.1823], ["N", 0.1667, 0.3333, 0.1823], ["N", 0.3333, 0.6667, 0.1823], ["N", 0.3333, 0.1667, 0.1823], ["N", 0.5, 0.5, 0.1823], ["N", 0.6667, 0.8333, 0.1823], ["N", 0.5, 0.0, 0.1823], ["N", 0.6667, 0.3333, 0.1823], ["N", 0.8333, 0.6667, 0.1823], ["N", 0.8333, 0.1667, 0.1823], ["Ga", 0.0, 0.5, 0.2246], ["Ga", 0.1667, 0.8333, 0.2246], ["Ga", 0.0, 0.0, 0.2246], ["Ga", 0.1667, 0.3333, 0.2246], ["Ga", 0.3333, 0.6667, 0.2246], ["Ga", 0.3333, 0.1667, 0.2246], ["Ga", 0.5, 0.5, 0.2246], ["Ga", 0.6667, 0.8333, 0.2246], ["Ga", 0.5, 0.0, 0.2246], ["Ga", 0.6667, 0.3333, 0.2246], ["Ga", 0.8333, 0.6667, 0.2246], ["Ga", 0.8333, 0.1667, 0.2246], ["N", 0.1667, 0.6667, 0.2385], ["N", 0.3333, 1.0, 0.2385], ["N", 0.1667, 0.1667, 0.2385], ["N", 0.3333, 0.5, 0.2385], ["N", 0.5, 0.8333, 0.2385], ["N", 0.5, 0.3333, 0.2385], ["N", 0.6667, 0.6667, 0.2385], ["N", 0.8333, 1.0, 0.2385], ["N", 0.6667, 0.1667, 0.2385], ["N", 0.8333, 0.5, 0.2385], ["N", 0.0, 0.8333, 0.2385], ["N", 1.0, 0.3333, 0.2385], ["H", 0.3333, 1.0, 0.2605], ["H", 0.1667, 0.1667, 0.2605], ["H", 0.3333, 0.5, 0.2605], ["H", 0.5, 0.8333, 0.2605], ["H", 0.6667, 0.6667, 0.2605], ["H", 0.6667, 0.1667, 0.2605], ["H", 0.8333, 0.5, 0.2605], ["H", 0.0, 0.8333, 0.2605], ["H", 1.0, 0.3333, 0.2605], ["Tb", 0.7904, 0.2275, 0.7461], ["O", 0.9289, 0.4496, 0.7581], ["O", 0.3962, 0.9491, 0.7734], ["Tb", 0.6351, 0.0599, 0.6702], ["O", 0.4031, 0.2195, 0.7619], ["O", 0.0352, 0.9887, 0.6453], ["O", 0.1141, 0.4636, 0.698], ["O", 0.4939, 0.51, 0.96], ["O", 0.4998, 0.7663, 0.7904], ["O", 0.3072, 0.4261, 0.7678], ["Tb", 0.4274, 0.5064, 0.8749], ["Tb", 0.9082, 0.0086, 0.7426], ["O", 0.8236, 0.167, 0.7003], ["O", 0.4348, 0.3145, 0.6934], ["Tb", 0.0785, 0.8103, 0.8723], ["O", 0.1742, 0.5853, 0.7909], ["La", 0.6041, 0.623, 0.8013], ["La", 0.2312, 0.7213, 0.6845], ["O", 0.1476, 0.8151, 0.647], ["O", 0.6937, 0.9899, 0.7498], ["O", 0.8568, 0.9028, 0.6981], ["O", 0.7283, 0.3495, 0.6457], ["La", 0.7727, 0.2212, 0.8495], ["O", 0.1146, 0.7682, 0.8261], ["Tb", 0.9591, 0.7903, 0.6752], ["Tb", 0.3189, 0.7939, 0.8117], ["O", 0.2423, 0.7182, 0.7349], ["O", 0.6465, 0.5209, 0.908], ["O", 0.9631, 0.6066, 0.692], ["Tb", 0.7259, 0.5334, 0.8625], ["O", 0.9942, 0.2301, 0.7533], ["O", 0.5517, 0.0755, 0.8955], ["Tb", 0.2171, 0.4592, 0.8215], ["O", 0.4178, 0.4592, 0.8285], ["O", 0.7025, 0.932, 0.9106], ["Tb", 0.9637, 0.557, 0.8012], ["O", 0.7097, 0.1893, 0.7938], ["O", 0.0353, 0.5059, 0.9599], ["Tb", 0.2217, 0.2112, 0.7851], ["O", 0.6255, 0.314, 0.8456], ["La", 0.9225, 0.6079, 0.9343], ["O", 0.6461, 0.697, 0.8629], ["Tb", 0.0578, 0.4848, 0.8795], ["O", 0.1191, 0.818, 0.9613], ["Tb", 0.8388, 0.5652, 0.7355], ["Tb", 0.843, 0.918, 0.8752], ["La", 0.5164, 0.8545, 0.8742], ["O", 0.3104, 0.1383, 0.8241], ["O", 0.4326, 0.6455, 0.9096], ["Tb", 0.7271, 0.1362, 0.9287], ["O", 0.9229, 0.5865, 0.8807], ["O", 0.6561, 0.5137, 0.7651], ["La", 0.4933, 0.3262, 0.9345], ["O", 0.2999, 0.1287, 0.9585], ["O", 0.8146, 0.7021, 0.9638], ["Tb", 0.6417, 0.4463, 0.6734], ["O", 0.3335, 0.6701, 0.848], ["O", 0.6978, 0.6046, 0.706], ["O", 0.325, 0.638, 0.6485], ["O", 0.176, 0.9093, 0.7029], ["O", 0.1966, 0.3983, 0.8718], ["Tb", 0.8995, 0.3809, 0.68], ["La", 0.6132, 0.7375, 0.6829], ["Tb", 0.4925, 0.1576, 0.7968], ["O", 0.7331, 0.9937, 0.8462], ["Tb", 0.4728, 0.4208, 0.7382], ["O", 0.0873, 0.0051, 0.7659], ["O", 0.1006, 0.2305, 0.8203], ["O", 0.5, 0.8796, 0.6966], ["O", 0.8686, 0.1144, 0.9615], ["O", 0.0167, 0.1138, 0.8952], ["La", 0.2856, 0.4224, 0.679], ["O", 0.4658, 0.059, 0.6446], ["La", 0.3178, 0.9039, 0.9346], ["O", 0.9192, 0.8133, 0.9067], ["La", 0.0632, 0.0835, 0.9384], ["O", 0.6962, 0.3411, 0.9566], ["O", 0.178, 0.3236, 0.9575], ["Tb", 0.1985, 0.892, 0.749], ["O", 0.5349, 0.0264, 0.9592], ["Tb", 0.1709, 0.182, 0.8596], ["O", 0.1397, 0.287, 0.6434], ["O", 0.0178, 0.9459, 0.8486], ["La", 0.6547, 0.7125, 0.9314], ["Tb", 0.4681, 0.8086, 0.7433], ["O", 0.6776, 0.9077, 0.6458], ["O", 0.9835, 0.4263, 0.8359], ["Tb", 0.6813, 0.9713, 0.7983], ["Tb", 0.9571, 0.1062, 0.6711], ["O", 0.4779, 0.9934, 0.835], ["O", 0.8705, 0.3032, 0.8964], ["O", 0.1423, 0.1774, 0.697], ["O", 0.819, 0.6379, 0.8205], ["Tb", 0.1451, 0.4749, 0.7478], ["O", 0.2509, 0.9883, 0.8936], ["O", 0.8061, 0.8748, 0.786], ["O", 0.7939, 0.6566, 0.6458], ["O", 0.3797, 0.2891, 0.8876], ["Tb", 0.2412, 0.5395, 0.938], ["Tb", 0.4293, 0.1325, 0.8653], ["O", 0.1703, 0.6751, 0.9095], ["O", 0.3504, 0.7174, 0.9637], ["O", 0.5011, 0.5074, 0.6484], ["O", 0.4345, 0.604, 0.7181], ["Tb", 0.9802, 0.8586, 0.8041], ["La", 0.2732, 0.0962, 0.6744], ["O", 0.7327, 0.3538, 0.7107], ["O", 0.8499, 0.1981, 0.6451], ["O", 0.9986, 0.7274, 0.7669]]}, "definitions": "The barrier for holes is the channel's valence edge less the insulator's, and that for electrons is the insulator's conduction edge less the channel's. By our own rule, the glass's valence edge passes over one filled level for every 20 anions, which in oxides usually puts it 0.2 to 0.7 eV under the highest, and with nitrogen can put it further. Its conduction edge passes over up to as many empty levels that are spread over fewer than ten atoms.", "run_times": ["r²SCAN and HSE06 on the channel's crystal in our DFT code (4 atoms): 11 s on 16 vCPUs (Intel Xeon).", "melt, quench and vibrations of the glass with PET-MAD, 6 runs (100 atoms): 1,572 to 2,591 s each on 4 vCPUs (AMD EPYC).", "r²SCAN relaxation of the glass in our DFT code, 6 runs (100 atoms): 212 to 774 s each on 16 vCPUs (AMD EPYC, Intel Xeon).", "levels of the glass in our DFT code, once with HSE06 and twice with dielectric-dependent PBE0, 6 runs (100 atoms): 297 to 565 s each on 16 vCPUs (AMD EPYC, Intel Xeon).", "melt and quench of the insulator on the channel with PET-MAD, 10 runs (277 atoms): 703 to 4,373 s each on 16 vCPUs (AMD EPYC, Intel Xeon).", "r²SCAN relaxation of the stack in our DFT code, 10 runs (367 atoms): 585 to 1,460 s each on 16 vCPUs (AMD EPYC, Intel Xeon)."]}